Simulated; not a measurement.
{"formula": "Mn4GaAl5", "space_group": "C2/m", "property": "magnetic ground state among collinear orders", "method": {"name": "r²SCAN", "program": "dft", "known_error": "On metals of V to Ni other than oxides and halides in our tests, it told rightly whether a magnet has a net moment or is an antiferromagnet in 82 of 96, made strong magnets' net moments 14% too large on average, and gave moments to 13 of 22 that have no magnetic order. Its competing phases and elements may have used one too. Put on one zero, their energies agreed within 0.13 meV per atom in nine of ten, but about one magnetic run in fifty ended in another state."}, "notes": ["The moments are spins alone, and a site's is that within a sphere whose radius is about 0.4 of its atom's shortest bond.", "A label such as Mn1 counts that element's sites, in the structure's order.", "Moments that are too large can reverse the polarisation's sign, as they do in iron.", "In our tests r²SCAN made most magnetic metals' net moments too large, a few by over half. A weak moment can be several times too large, and even a large one may not be real.", "r²SCAN's large moments on Mn made several metals' volumes over 5% too large in our tests."], "caution": "Some of these results are doubtful; see the notes after them.", "values": {"magnetic_order": "ferromagnetic", "kind_of_order_is_decided_in_this_method": true, "net_moment_μB_per_formula_unit": 11.49, "magnetisation_T": 0.89, "site_moments_μB": {"Mn1": 3.0, "Mn2": 3.04, "Ga": -0.09, "Al1": -0.1, "Al2": -0.1, "Al3": -0.1}, "spin_polarisation_at_fermi_level_percent": -18, "list_of_orders": [{"order": "parallel spins", "energy_meV_per_magnetic_atom": 0}, {"order": "spins opposed in none of the Mn1–Mn1 pairs at 2.72 Å, all of the Mn2–Mn2 pairs at 3.08 Å and none at 3.19 Å", "energy_meV_per_magnetic_atom": 32}, {"order": "spins opposed in none of the Mn1–Mn1 pairs at 2.72 Å, none of the Mn2–Mn2 pairs at 3.08 Å and all at 3.19 Å", "energy_meV_per_magnetic_atom": 33}, {"order": "spins opposed in all of the Mn1–Mn1 pairs at 2.72 Å, none of the Mn2–Mn2 pairs at 3.08 Å and none at 3.19 Å", "energy_meV_per_magnetic_atom": 55}]}, "structure": {"cell": {"a": 13.58, "b": 4.027, "c": 6.226, "beta": 117.3}, "sites": [["Mn", "4i", 0.1741, 0, 0.9243], ["Mn", "4i", 0.4837, 0, 0.2291], ["Ga", "2a", 0, 0, 0], ["Al", "2c", 0, 0, 0.5], ["Al", "4i", 0.3274, 0, 0.7882], ["Al", "4i", 0.3317, 0, 0.3653]], "relaxed_in": "r²SCAN", "starting_structure": "a calculated one from the Alexandria database"}, "ground_state": {"method": "r²SCAN", "program": "dft", "energy_above_hull_meV_per_atom": 67}, "notes_on_the_results": {"notes": ["By their coarse meshes of k-points, the list's energies can be several meV off.", "The polarisation is averaged over about 0.1 eV, and is negative since it favours the minority spin.", "This is the lowest state found from 24 collinear starts. The list's distances and energies, per Mn, are from rougher runs with fewer k-points, on the structure relaxed from parallel spins. With the two compared states relaxed and with the full k-points, the best other state lies 24 meV per Mn higher. The list leaves out further states, from +51 up."]}}